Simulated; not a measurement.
{"formula": "Fe2IrPt2", "space_group": "Immm", "property": "relaxed structure and formation energy", "method": {"name": "r²SCAN", "program": "our DFT code", "known_error": "On magnetic metals in our tests, it missed measured formation enthalpies by 0.08 eV per atom and volumes by 2% on average. Its competing phases and elements may have used any of our builds. Put on one zero, their energies agreed within 0.13 meV per atom in nine of ten, but about one magnetic run in fifty ended in another state."}, "notes": ["A learned potential took the relaxation's first steps, and DFT finished it. No distortion of lower symmetry was looked for, except any that an order of spins or orbitals brings, so the crystal may be unstable against one.", "The values with spin–orbit coupling rest on a further run, with no atom moved and the spins started along c. All the others leave it out. In our tests on six compounds, our DFT code and VASP differed by 0.01 eV per atom on average in the coupling's effect on the formation energy.", "The hull is built from a list of measured and predicted phases of these elements, in the same method. Most of those were relaxed by a learned potential and then loosely by DFT, which in a few left the potential's cell as it was.", "In our tests the cohesive energies of 22 transition metals missed by 0.4 eV per atom on average, and a compound carries its elements' errors in proportion.", "The states at the Fermi level are averaged over about 0.1 eV.", "The formation energy is relative to ferromagnetic bcc Fe, fcc Ir and fcc Pt.", "Our list of phases has no other structure of this formula, so none was compared.", "r²SCAN puts the magnetic metals Cr, Fe and Co too low in energy beside many of their compounds, so one that has been made can seem unstable, most of all where that element is among its competing phases. In our tests, the formation energies of CoSb, Co₂P, Zr₂Co, HfCo₂, FeGe, FeSi and Cr₃Si lay about 0.1 to 0.2 eV per atom above measured ones, but those of Pt's alloys with Cr or Fe (CrPt₃, FePt, FePt₃ and Fe₃Pt) lay about as far below.", "r²SCAN can give a metal moments that are too large, or that the real one lacks, and can choose the wrong order."], "structure": {"cell": {"a": 2.786, "b": 3.558, "c": 14.169}, "sites": [["Fe", "4i", 0, 0, 0.4027], ["Ir", "2a", 0, 0, 0], ["Pt", "4i", 0, 0, 0.1918]], "relaxed_in": "r²SCAN", "before_relaxation": {"source": "a calculated one from the Alexandria database", "space_group": "Immm", "cell": {"a": 2.726, "b": 3.727, "c": 13.951}, "sites": [["Fe", "4i", 0, 0, 0.4031], ["Ir", "2a", 0, 0, 0], ["Pt", "4i", 0, 0, 0.1935]]}}, "values": {"formation_energy_eV_per_atom": -0.22, "energy_above_hull_meV_per_atom": 56, "cohesive_energy_eV_per_atom": 5.78, "band_gap_eV": 0.0, "states_at_fermi_level_per_eV_per_atom": 0.59, "unenhanced_sommerfeld_coefficient_mJ_per_K2_per_mol_of_atoms": 1.39, "density_g_per_cm3": 16.41, "volume_Å3_per_atom": 14.05, "magnetic_order": "antiferromagnetic", "kind_of_order_is_decided_in_this_method": true, "net_moment_μB_per_formula_unit": 0.0, "formation_energy_with_spin_orbit_eV_per_atom": -0.207, "band_gap_with_spin_orbit_eV": 0.0, "states_at_fermi_level_with_spin_orbit_per_eV_per_atom": 0.58, "dimensions_of_bonding": 3, "is_polar": false, "nearest_neighbours_Å": {"Fe–Pt": 2.63, "Fe–Ir": 2.65}, "neighbours": {"Fe": "5 Pt (4 at 2.63 and 1 at 2.99 Å), 4 Ir at 2.65 Å and 3 Fe (1 at 2.76 and 2 at 2.79 Å) [cuboctahedron]", "Ir": "8 Fe at 2.65 Å, 2 Pt at 2.72 Å and 2 Ir at 2.79 Å [cuboctahedron]", "Pt": "5 Fe (4 at 2.63 and 1 at 2.99 Å), 1 Ir at 2.72 Å and 6 Pt (2 at 2.79 and 4 at 2.80 Å) [cuboctahedron]"}, "lowest_mixture_of_other_formulas": [{"formula": "FePt", "space_group": "P4/mmm", "share_of_atoms": 0.714, "formation_energy_eV_per_atom": -0.341, "structure_is_from": "the Materials Project"}, {"formula": "FeIr7", "space_group": "Fm-3m", "share_of_atoms": 0.229, "formation_energy_eV_per_atom": -0.071, "structure_is_from": "Alexandria"}, {"formula": "FePt3", "space_group": "Pm-3m", "share_of_atoms": 0.057, "formation_energy_eV_per_atom": -0.297, "structure_is_from": "the Materials Project"}], "energy_above_that_mixture_meV_per_atom": 56}, "run_times": {"relaxation_and_ground_state": ["The learned potential PET-OMat, first guess at the structure, which DFT may not use (5 atoms): 10 s on 4 vCPUs (Intel Xeon).", "Our DFT code, r²SCAN single point, 9 runs: from 12 s (5 atoms, 120 k-points, spin-polarised) to 81 s (10 atoms, 320 k-points, spin-polarised, light settings) on 4 vCPUs (Intel Xeon), summing to 4.7 min.", "Our DFT code, r²SCAN single point, 7 runs (10 atoms, spin-polarised): from 7 s (400 k-points, light settings) to 32 s (630 k-points) on 16 vCPUs, summing to 86 s.", "Our DFT code, r²SCAN relaxation, 4 runs (spin-polarised): from 14 s (5 atoms, 560 k-points, 8 steps) to 43 s (10 atoms, 360 k-points, 7 steps) on 16 vCPUs, summing to 1.9 min.", "Our DFT code, r²SCAN single point with band energies (10 atoms, 630 k-points, bands at 300 k-points, spin-polarised): 24 s on 16 vCPUs (AMD EPYC).", "Our DFT code, r²SCAN single point with density of states (10 atoms, 126 k-points, 1,008-point k-mesh for the density of states, spin-polarised): 24 s on 16 vCPUs (AMD EPYC).", "Our DFT code, r²SCAN+SOC single point with density of states (10 atoms, 126 k-points, 1,008-point k-mesh for the density of states): 35 s on 16 vCPUs (AMD EPYC).", "Together these used 95 vCPU-minutes."]}}